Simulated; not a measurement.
{"formula": "V2WRh9", "space_group": "R-3m", "property": "electric field gradients and quadrupole couplings", "method": {"name": "r²SCAN", "program": "dft", "known_error": "In our tests on 74 crystals, 83 quadrupole couplings of various elements lay typically 10% from the measured ones, and within 25% four times in five, though small ones can be far off."}, "notes": ["The gradients are for atoms at rest. Vzz is the tensor's principal value of largest size. A coupling is the size of eQVzz/h, for the isotope's tabulated quadrupole moment Q (Stone, IAEA, INDC(NDS)-0833, 2021). A site's number counts its element's sites in the structure's order.", "Spin–orbit coupling is left out, which can move the gradients at and beside W. In our tests it moved some heavy elements' by next to nothing, and Bi's in Bi₂Se₃ by over half.", "We haven't compared a gradient at W with measurement, so the known error doesn't cover it."], "caution": "Some of these results are doubtful; see the notes after them.", "structure": {"cell": {"a": 5.397, "c": 19.492}, "sites": [["V", "6c", 0, 0, 0.2181], ["W", "3a", 0, 0, 0], ["Rh", "9e", 0.5, 0, 0], ["Rh", "18h", 0.1665, 0.8335, 0.5552]], "relaxed_in": "r²SCAN", "starting_structure": "a calculated one, made by putting other elements into a structure from the Materials Project or the Crystallography Open Database and relaxing it with the learned potential PET-OMat"}, "values": {"sites": {"V": {"Vzz_1e21_V_per_m2": -1.23, "asymmetry": 0.0, "Vzz_axis": "along c", "isotope": "51V", "quadrupole_coupling_size_MHz": 1.55, "highest_NQR_line_MHz": 0.332}, "W": {"Vzz_1e21_V_per_m2": -5.1, "asymmetry": 0.0}, "Rh1": {"Vzz_1e21_V_per_m2": -3.4, "asymmetry": 0.17}, "Rh2": {"Vzz_1e21_V_per_m2": -2.45, "asymmetry": 0.65}}}, "ground_state": {"method": "r²SCAN", "program": "dft", "energy_above_hull_meV_per_atom": 2, "magnetic_order": "none"}, "notes_on_the_results": {"notes": ["By Löwdin's projections, V's d orbitals hold 3.78 electrons, and dxy + dx²−y² − (dxz + dyz)/2 − dz² is −0.07, with z along the axis of Vzz. These counts move charge from anions to cations, so they compare only between sites with like neighbours, and to about 0.03 electron. A positive imbalance makes Vzz more positive, but uneven p orbitals, which aren't counted, often outweigh it.", "At W, Rh1 and Rh2, a coarser mesh of k-points may change the gradient by up to a quarter, or by 0.04 × 10²¹ V/m² where it is small."]}, "run_times": {"this_property": ["r²SCAN single point with electric field gradients (12 atoms, 1,372 k-points): 16 s on 16 vCPUs (AMD EPYC).", "r²SCAN single point with electric field gradients (12 atoms, 675 k-points): 24 s on 4 vCPUs (AMD EPYC).", "r²SCAN single point (12 atoms, 675 k-points): 32 s on 4 vCPUs (AMD EPYC).", "Together these used 8.0 vCPU-minutes."]}}